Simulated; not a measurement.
{"formula": "Ca(OH)Cl", "space_group": "P6_3mc", "property": "point defect", "of": {"defect": "Cl vacancy"}, "method": {"name": "r²SCAN supercell at one k-point, searched from several starting structures in PBEsol, corrected for its size, and set against HSE06's band edges", "program": "VASP 6.6.1, with our DFT code for the band edges and the permittivity, and pydefect 0.10.1 for the correction", "known_error": "Seven anion vacancies' levels were 0.6 eV from measured ones on average; formation energies were 0.5 eV off for Schottky and Frenkel pairs, nearly all in halides, and a like calculation of neutral oxygen vacancies was 0.8 eV off."}, "notes": ["Charges from +1 to −1 were calculated, in a supercell of 56 atoms whose images lie 10.2 Å apart. There, at one mean-value k-point, away from Γ, VASP relaxed six defect structures with PBEsol, and then, with r²SCAN, the best at each charge that the defect held. A relaxation stops, often at its first step in the second functional, once it is predicted to gain under 4 meV more in the first or 8 meV in the second, and that gain is counted. One that runs out of steps may have up to 50 meV left. The size correction (after Kumagai and Oba) uses a static permittivity of 6.2 to 7.0 by axis.", "The remaining notes are on the crystal's structure and ground state.", "The gap in r²SCAN is typically 20 to 30% too narrow, by our tests."], "caution": "Some of these results are doubtful; see the notes after them.", "structure": {"cell": {"a": 3.866, "c": 9.81}, "sites": [["Ca", "2b", "1/3", "2/3", 0], ["O", "2a", 0, 0, 0.0667], ["H", "2a", 0, 0, 0.1652], ["Cl", "2b", "1/3", "2/3", 0.3164]], "relaxed_in": "r²SCAN", "starting_structure": "a calculated one from the Materials Project"}, "values": {"host_band_gap_eV": 6.89, "stable_charges": [1, 0, -1], "further_charges_may_be_stable": true, "transition_levels": [{"charges": "+1/0", "above_valence_band_eV": 5.17, "below_conduction_band_eV": 1.73}, {"charges": "0/-1", "above_valence_band_eV": 6.17, "below_conduction_band_eV": 0.73}], "formation_energy_with_fermi_level_at_valence_band_top_eV": {"+1": -2.49, "0": 2.67, "-1": 8.84}, "formation_energy_with_fermi_level_in_mid_gap_eV": 0.96, "growth_for_these_energies": {"favours_the_defect": "most", "chemical_potentials_from_elements_at_0_K_eV": {"Cl": -2.25}, "in_equilibrium_with": ["H₂ gas at 1000 K and 1 bar", "solid CaO from the Materials Project"]}, "opposite_growth": {"chemical_potentials_from_elements_at_0_K_eV": {"Cl": -1.2}, "in_equilibrium_with": ["Cl₂ gas at 1000 K and 1 bar"], "adds_to_formation_energy_eV": 1.05}, "unpaired_electrons": {"+1": 0, "0": 1, "-1": 0}, "capture_of_a_carrier": {"charge_before": 0, "captures": "hole", "zero_phonon_line_eV": 5.16, "relaxation_energy_eV": 1.18, "mean_phonon_energy_meV": 52, "huang_rhys_factor": 22.8, "classical_barrier_to_nonradiative_capture_eV": 3.37, "emission_peak_if_radiative_eV": 3.99, "emission_width_at_300_K_eV": 0.67}}, "ground_state": {"method": "r²SCAN", "program": "our DFT code", "energy_above_hull_meV_per_atom": 0, "magnetic_order": "none"}, "notes_on_the_results": {"notes": ["Aligned by the mean electrostatic potential, HSE06's valence-band top lies 0.62 eV below r²SCAN's, and its conduction-band bottom 0.17 eV above r²SCAN's, whose gap is 6.11 eV with the supercell's settings. Unless it is said below, a deep level stays put while those edges move, so its depth changes by that edge's shift.", "At a charge of +1, its 3 nearest H (at first 2.68 Å away) move about 0.05 Å outwards, and its 4 nearest Ca (at first 2.87 to 3.10 Å away) move about 0.2 Å outwards. At a charge of 0, with one unpaired electron and 47% of the atoms' spin on three Ca, its 3 nearest H (at first 2.68 Å away) move about 0.05 Å inwards, and its 4 nearest Ca (at first 2.87 to 3.10 Å away) move by under 0.05 Å on average. At a charge of −1, its 3 nearest H (at first 2.68 Å away) move about 0.15 Å inwards, and its 4 nearest Ca (at first 2.87 to 3.10 Å away) move about 0.2 Å inwards.", "At a charge of 0 the defect can capture a hole from the valence-band top, which frees 5.16 eV. The atoms then move, by 3.8 amu^½ Å in mass-weighted distance, and give 1.18 eV to phonons, so the emission peaks at 3.99 eV. Of that relaxation, 0.48 eV is the correction for the cell's size, mostly for the ions' polarisation beyond it. The motion and its forces are only those within the cell. By the forces that set off that motion, the phonons' mean energy is 52 meV, and so the Huang–Rhys factor is 23. That makes the band 0.58 eV wide at half its height in the cold, and 0.67 eV at 300 K. The two states' parabolas cross 3.4 eV up, which is the classical barrier to capture without light. Any error in HSE06's gap passes into these energies. Stiff modes rule the phonons' mean energy, so the Huang–Rhys factor is a lower bound. The hole is taken from its band's edge, though by this method it first traps itself in this crystal, by 0.86 eV, which would lower the zero-phonon line by as much. In our tests in GaN, this method's emission peaks were 0.15 to 0.9 eV too low.", "With the Fermi level at the conduction-band bottom, O on Cl's site and a distant vacancy of O together cost 1.9 eV less, so there this vacancy may turn into such a pair.", "Cl₂, H₂ and O₂ are taken as no richer than at 1000 K and 1 bar, and all else is at 0 K. With the Fermi level less than 2.49 eV above the valence-band top its energy is below zero, so it would form until it had pushed the Fermi level back.", "HSE06 often makes so wide a gap too narrow, by a few tenths of an eV or, in the widest, by over 2 eV, so levels may lie further from one edge or both than is given, and one just inside the true gap may be missed. The edges' error also passes into the formation energies of charged states, and of those with a shallow or localised carrier."]}, "run_times": {"this_property": ["Our DFT code, r²SCAN single point (8 atoms, 108 k-points): 7 s on 4 vCPUs (Intel Xeon).", "Our DFT code, HSE06 single point with band energies (8 atoms, 50 k-points, bands at 1 k-point): 7 s on 16 vCPUs (AMD EPYC).", "Our DFT code, r²SCAN single point with band energies (8 atoms, 192 k-points, bands at 4 k-points): 8 s on 4 vCPUs (Intel Xeon).", "Our DFT code, r²SCAN DFPT Γ-point phonons, permittivity and Born charges with their ground state (8 atoms, 108 k-points, further k-points of its own for the field's response): 23 s on 4 vCPUs (AMD EPYC).", "pydefect, finite-size charge corrections, 7 runs: 1 to 3 s each on 4 vCPUs, summing to 14 s.", "Its runs, timed or not, include those on the perfect crystal, and any on an element, but not those behind its hull of competing phases."]}}